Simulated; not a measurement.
{"material": "Pd on ZnO(0001)", "family": "contacts to zinc oxide and gallium oxide", "design": {"semiconductor": "ZnO", "face": "(0001)", "contact": "Pd"}, "name": "Pd on ZnO(0001)", "semiconductor": "ZnO", "semiconductor_face": "(0001)", "contact": "Pd", "contact_structure": "fcc", "contact_space_group": "Fm-3m", "spin": "none, so any magnetic order is left out", "terminating_element": null, "segregated_element": null, "method": "Periodic cells of alternating semiconductor and contact, each with two interfaces and its own orientation of the contact, which takes the strain. The learned potential PET-MAD chose each cell's endings and arrangement. Our DFT code then relaxed all but the semiconductor's middle in r²SCAN (PAW, 480 eV). A barrier joins r²SCAN's Fermi level to the bulk's HSE06 band edges through the electrostatic potential in that middle, with spin–orbit coupling in the valence edge. It is the named face's, and the interface energy is the mean of that face's and the opposite one's. The interface energy is against the bulk semiconductor and the strained contact, whose strain energy is the learned potential's, at the chemical potentials given, which are in the middle of any range that is left free, and against the pure element for any added atoms. That with no reservoir has each cell at the potentials that favour it least, of those that the two crystals allow. A relaxation has settled once its forces are under 0.12 eV/Å and the next step promises under 0.03 eV, or once they are under 0.35 eV/Å and two steps have gained under 0.03 eV.", "check_against_measurements": {"summary": "This method failed its comparison with measurements on such contacts. Against published electron barriers of 28 contacts on ZnO and β-Ga₂O₃, it was 0.57 eV off (root mean square), and 0.28 eV too low on average. The difference between two contacts was 0.75 eV off, which is worse than the 0.25 eV of predicting none, as it makes barriers vary with the metal far more than measured ones do. Compounds and interface energies are unchecked. That comparison came before the search was made to favour stoichiometric faces, and a rerun of most of its cases was still worse than predicting none. The calculated gaps of ZnO and β-Ga₂O₃ are only 2.50 and 4.19 eV, against a measured 3.35 (as quoted in Allen's thesis, University of Canterbury, 2008) and 4.88 (as quoted by Mock et al., Physical Review B 96, 245205, 2017), so hole barriers are probably too low. So these values are this method's, and aren't known to be a real contact's.", "properties": {}}, "notes": ["on this polar face the barrier is rough, as the potential's slope in the semiconductor's middle is followed in a straight line to the face", "every interface is clean and at 0 K; the search lets the outer 3 to 4 Å of each crystal mix, which for a reactive metal can take up most or all of the contact, as that may be only 11 Å thick", "the search is short and can miss the lowest arrangement, and the barriers have no image lowering or band bending", "the k-mesh is shifted to leave out the zone's centre, so states at a band's very edge aren't sampled; a negative barrier means that the Fermi level lies in the band, and its size is rough", "VASP supplied the band edges' small steps from the k-mesh to the true extrema, and the spin–orbit shift", "in choosing the cells, any more or less O than a stoichiometric face has was priced at whichever end of the semiconductor's range of chemical potentials favours it least", "the search could add or remove outer atoms, so the element that meets the contact needn't be the one that usually ends this face"], "caution": "Some of these results are doubtful; see the notes after them.", "electron_barrier_eV": 0.59, "hole_barrier_eV": 1.91, "hse06_band_gap_eV": 2.5, "interface_energy_J_per_m2": 1.37, "interface_energy_with_no_reservoir_J_per_m2": 1.37, "values_are": "means over the cells", "cells_without_a_result": 0, "barrier_standard_error_eV": 0.16, "barrier_standard_error_is": "from the 0.27 eV by which such a contact's cells usually scatter", "chemical_potentials_against_the_elements_eV": {"Zn": -1.64, "O": -1.64, "Pd": 0.0}, "cells": [{"contact_face": "(111)", "contact_strains_percent": [1.5, 1.5], "area_angstrom2": 27.3, "formula": "O27Pd24Zn27", "electron_barrier_eV": 0.68, "hole_barrier_eV": 1.82, "interface_energy_J_per_m2": 1.31, "rough_electron_barrier_at_the_opposite_face_eV": 0.62, "k_mesh": [6, 6, 1], "largest_force_eV_per_angstrom": 0.024, "relaxation_settled": true, "thickest_mixed_layer_angstrom": 0.0, "contact_atoms": 24, "contact_atoms_over_3.6_angstrom_from_the_semiconductors": 16, "structure_from_the_learned_potential": {"lattice_angstrom": [[0.0, 5.61, 0.0], [-4.858, -2.805, 0.0], [1.621, 3.723, 36.959]], "species": ["Pd", "Pd", "Pd", "Pd", "Pd", "Pd", "Pd", "Pd", "O", "O", "O", "Zn", "Zn", "Zn", "O", "O", "O", "Zn", "Zn", "Zn", "O", "O", "O", "Zn", "Zn", "Zn", "O", "O", "O", "Zn", "Zn", "Zn", "O", "O", "O", "Zn", "Zn", "Zn", "O", "O", "O", "Zn", "Zn", "Zn", "O", "O", "O", "Zn", "Zn", "Zn", "O", "O", "O", "Zn", "Zn", "Zn", "O", "O", "O", "Zn", "Zn", "Zn", "Pd", "Pd", "Pd", "Pd", "Pd", "Pd", "Pd", "Pd", "Pd", "Pd", "Pd", "Pd", "Pd", "Pd", "Pd", "Pd"], "cartesian_positions_angstrom": [[-2.387, -0.479, -14.98], [-2.468, 2.31, -14.98], [-0.013, 0.984, -14.98], [-0.003, 3.742, -14.976], [-3.242, 3.743, -12.82], [-0.74, -0.418, -12.745], [-3.238, 0.852, -12.744], [-0.889, 2.382, -12.744], [-1.576, 2.785, -10.692], [-3.24, 0.046, -10.692], [-0.036, 5.585, -10.691], [-3.234, 1.914, -10.116], [-1.657, 4.654, -10.115], [-4.818, -0.961, -10.114], [-3.238, 1.881, -8.133], [-1.628, 4.671, -8.133], [-4.849, -0.939, -8.132], [-3.239, 0.009, -7.511], [-0.008, 5.605, -7.512], [-1.612, 2.802, -7.511], [-3.239, 0.003, -5.53], [-0.001, 0.0, -5.531], [-1.618, 2.805, -5.53], [0.001, 1.869, -4.909], [-1.621, 4.674, -4.909], [-3.239, 1.872, -4.909], [0.0, 1.87, -2.929], [-1.619, 4.675, -2.929], [-3.239, 1.87, -2.929], [-3.239, 0.0, -2.296], [0.0, 0.0, -2.296], [-1.619, 2.805, -2.296], [-3.239, 0.0, -0.316], [0.0, 0.0, -0.316], [-1.619, 2.805, -0.316], [0.0, 1.87, 0.316], [-1.619, 4.675, 0.316], [-3.239, 1.87, 0.316], [0.0, 1.87, 2.296], [-1.619, 4.675, 2.296], [-3.239, 1.87, 2.296], [-3.239, 0.0, 2.929], [0.0, 0.0, 2.929], [-1.619, 2.805, 2.929], [-3.244, -0.002, 4.908], [-0.001, 0.004, 4.908], [-1.617, 2.803, 4.908], [-0.002, 1.869, 5.547], [-1.621, 4.674, 5.524], [-3.241, 1.869, 5.524], [-1.622, -0.936, 7.503], [-3.241, 1.869, 7.503], [-0.002, 1.869, 7.534], [-0.003, 5.594, 8.133], [-1.635, 2.811, 8.133], [-3.229, 0.006, 8.133], [-0.003, 5.586, 10.116], [-1.642, 2.814, 10.116], [-3.222, 0.009, 10.117], [-4.862, -0.937, 10.66], [-1.622, 4.671, 10.858], [-3.243, 1.867, 10.861], [-0.006, 4.657, 13.05], [-2.419, 0.468, 13.05], [-2.442, 3.277, 13.052], [-0.003, 1.866, 13.164], [-3.243, 1.864, 15.305], [-3.232, -0.942, 15.334], [-0.818, 3.276, 15.335], [-0.821, 0.453, 15.335], [-4.049, 0.461, 17.544], [-1.626, 1.864, 17.544], [-4.055, -2.348, 17.544], [-1.623, -0.944, 17.553], [-0.002, 1.851, 19.765], [-2.439, 0.461, 19.766], [-0.002, 4.664, 19.771], [-2.426, 3.265, 19.766]]}, "structure_relaxed_in_r2scan": {"lattice_angstrom": [[0.0, 5.61, 0.0], [-4.858, -2.805, 0.0], [1.608, 3.713, 36.982]], "species": ["Pd", "Pd", "Pd", "Pd", "Pd", "Pd", "Pd", "Pd", "O", "O", "O", "Zn", "Zn", "Zn", "O", "O", "O", "Zn", "Zn", "Zn", "O", "O", "O", "Zn", "Zn", "Zn", "O", "O", "O", "Zn", "Zn", "Zn", "O", "O", "O", "Zn", "Zn", "Zn", "O", "O", "O", "Zn", "Zn", "Zn", "O", "O", "O", "Zn", "Zn", "Zn", "O", "O", "O", "Zn", "Zn", "Zn", "O", "O", "O", "Zn", "Zn", "Zn", "Pd", "Pd", "Pd", "Pd", "Pd", "Pd", "Pd", "Pd", "Pd", "Pd", "Pd", "Pd", "Pd", "Pd", "Pd", "Pd"], "cartesian_positions_angstrom": [[-2.385, -0.48, -14.992], [-2.472, 2.301, -14.993], [-0.017, 0.987, -14.995], [-0.007, 3.741, -14.986], [-3.241, 3.749, -12.85], [-0.728, -0.409, -12.744], [-3.241, 0.843, -12.743], [-0.906, 2.396, -12.741], [-1.584, 2.79, -10.7], [-3.237, 0.032, -10.698], [-0.022, 5.592, -10.705], [-3.234, 1.9, -10.112], [-1.642, 4.662, -10.113], [-4.828, -0.952, -10.11], [-3.237, 1.88, -8.134], [-1.624, 4.672, -8.134], [-4.85, -0.939, -8.132], [-3.237, 0.008, -7.508], [-0.004, 5.607, -7.507], [-1.612, 2.803, -7.508], [-3.238, 0.002, -5.533], [-0.0, -0.0, -5.532], [-1.617, 2.805, -5.532], [0.002, 1.87, -4.905], [-1.62, 4.675, -4.905], [-3.238, 1.872, -4.905], [0.0, 1.87, -2.929], [-1.619, 4.675, -2.929], [-3.239, 1.87, -2.929], [-3.239, 0.0, -2.296], [0.0, 0.0, -2.296], [-1.619, 2.805, -2.296], [-3.239, 0.0, -0.316], [0.0, 0.0, -0.316], [-1.619, 2.805, -0.316], [0.0, 1.87, 0.316], [-1.619, 4.675, 0.316], [-3.239, 1.87, 0.316], [0.0, 1.87, 2.296], [-1.619, 4.675, 2.296], [-3.239, 1.87, 2.296], [-3.239, 0.0, 2.929], [0.0, 0.0, 2.929], [-1.619, 2.805, 2.929], [-3.246, -0.004, 4.905], [-0.002, 0.004, 4.905], [-1.618, 2.801, 4.905], [-0.003, 1.868, 5.551], [-1.622, 4.673, 5.524], [-3.241, 1.868, 5.524], [-1.624, -0.938, 7.498], [-3.244, 1.867, 7.498], [-0.005, 1.867, 7.534], [-0.005, 5.589, 8.139], [-1.64, 2.811, 8.139], [-3.228, 0.006, 8.139], [-0.007, 5.582, 10.114], [-1.647, 2.814, 10.113], [-3.224, 0.008, 10.113], [-4.865, -0.938, 10.643], [-1.626, 4.671, 10.884], [-3.245, 1.865, 10.882], [-0.007, 4.655, 13.055], [-2.424, 0.464, 13.057], [-2.446, 3.269, 13.053], [-0.006, 1.86, 13.154], [-3.244, 1.864, 15.319], [-3.232, -0.942, 15.338], [-0.82, 3.278, 15.338], [-0.821, 0.454, 15.343], [-4.053, 0.46, 17.562], [-1.629, 1.862, 17.56], [-4.06, -2.349, 17.562], [-1.625, -0.948, 17.567], [-0.012, 1.842, 19.78], [-2.449, 0.454, 19.777], [-0.01, 4.658, 19.787], [-2.433, 3.262, 19.777]]}}, {"contact_face": "(100)", "contact_strains_percent": [1.5, -2.3], "area_angstrom2": 45.4, "formula": "O45Pd42Zn45", "electron_barrier_eV": 0.72, "hole_barrier_eV": 1.78, "interface_energy_J_per_m2": 1.33, "rough_electron_barrier_at_the_opposite_face_eV": 0.68, "k_mesh": [6, 4, 1], "largest_force_eV_per_angstrom": 0.019, "relaxation_settled": true, "thickest_mixed_layer_angstrom": 0.0, "contact_atoms": 42, "contact_atoms_over_3.6_angstrom_from_the_semiconductors": 30, "structure_from_the_learned_potential": {"lattice_angstrom": [[0.0, 5.61, 0.0], [-8.097, -2.805, 0.0], [-0.912, -2.36, 37.496]], "species": ["Pd", "Pd", "Pd", "Pd", "Pd", "Pd", "Pd", "Pd", "Pd", "Pd", "Pd", "Pd", "O", "O", "O", "O", "O", "Zn", "Zn", "Zn", "Zn", "Zn", "O", "O", "O", "O", "O", "Zn", "Zn", "Zn", "Zn", "Zn", "O", "O", "O", "O", "O", "Zn", "Zn", "Zn", "Zn", "Zn", "O", "O", "O", "O", "O", "Zn", "Zn", "Zn", "Zn", "Zn", "O", "O", "O", "O", "O", "Zn", "Zn", "Zn", "Zn", "Zn", "O", "O", "O", "O", "O", "Zn", "Zn", "Zn", "Zn", "Zn", "O", "O", "O", "O", "O", "Zn", "Zn", "Zn", "Zn", "Zn", "O", "O", "O", "O", "O", "Zn", "Zn", "Zn", "Zn", "Zn", "O", "O", "O", "O", "O", "Zn", "Zn", "Zn", "Zn", "Zn", "Pd", "Pd", "Pd", "Pd", "Pd", "Pd", "Pd", "Pd", "Pd", "Pd", "Pd", "Pd", "Pd", "Pd", "Pd", "Pd", "Pd", "Pd", "Pd", "Pd", "Pd", "Pd", "Pd", "Pd", "Pd", "Pd", "Pd", "Pd", "Pd", "Pd"], "cartesian_positions_angstrom": [[-6.702, 1.476, -14.738], [-1.307, 1.426, -14.732], [-1.311, 4.269, -14.734], [-6.698, -1.37, -14.733], [-4.003, -1.366, -14.717], [-4.005, 1.441, -14.712], [-8.052, 0.074, -12.83], [-5.366, 0.062, -12.763], [-2.639, 2.821, -12.753], [-2.658, 0.012, -12.72], [-5.348, 2.864, -12.72], [-8.05, -2.735, -12.721], [-6.453, -0.005, -10.755], [-1.646, 2.798, -10.737], [-3.207, -0.009, -10.665], [-4.883, 2.796, -10.656], [-8.092, 2.795, -10.635], [0.001, 1.883, -10.155], [-4.844, -0.942, -10.118], [-3.252, 1.856, -10.11], [-1.605, 4.632, -10.099], [-6.484, 1.824, -10.1], [-8.096, -0.924, -8.165], [-4.856, -0.931, -8.136], [-3.241, 1.872, -8.131], [-1.615, 4.672, -8.12], [-6.479, 1.866, -8.121], [-8.096, -2.792, -7.52], [-1.617, 2.799, -7.508], [-6.48, -0.006, -7.508], [-4.861, 2.807, -7.511], [-3.237, -0.0, -7.509], [-6.478, -0.0, -5.53], [-3.238, 0.002, -5.529], [-4.858, 2.807, -5.53], [0.0, 0.005, -5.537], [-1.618, 2.805, -5.53], [-0.0, 1.869, -4.906], [-4.858, -0.934, -4.907], [-6.48, 1.871, -4.91], [-1.617, 4.676, -4.91], [-3.24, 1.871, -4.908], [0.0, 1.87, -2.929], [-4.858, -0.935, -2.929], [-6.478, 1.87, -2.929], [-1.619, 4.675, -2.929], [-3.239, 1.87, -2.929], [-6.478, 0.0, -2.296], [-3.239, 0.0, -2.296], [-4.858, 2.805, -2.296], [0.0, 0.0, -2.296], [-1.619, 2.805, -2.296], [-6.478, 0.0, -0.316], [-3.239, 0.0, -0.316], [-4.858, 2.805, -0.316], [0.0, 0.0, -0.316], [-1.619, 2.805, -0.316], [0.0, 1.87, 0.316], [-4.858, -0.935, 0.316], [-6.478, 1.87, 0.316], [-1.619, 4.675, 0.316], [-3.239, 1.87, 0.316], [0.0, 1.87, 2.296], [-4.858, -0.935, 2.296], [-6.478, 1.87, 2.296], [-1.619, 4.675, 2.296], [-3.239, 1.87, 2.296], [-6.478, 0.0, 2.929], [-3.239, 0.0, 2.929], [-4.858, 2.805, 2.929], [0.0, 0.0, 2.929], [-1.619, 2.805, 2.929], [-6.479, 0.001, 4.906], [-3.238, 0.001, 4.906], [-4.859, 2.801, 4.909], [0.0, -0.002, 4.908], [-1.621, 2.803, 4.908], [-0.001, 1.868, 5.529], [-4.859, -0.937, 5.523], [-6.479, 1.867, 5.541], [-1.621, 4.672, 5.532], [-3.239, 1.868, 5.54], [-4.86, -0.937, 7.5], [-8.093, -0.938, 7.508], [-1.626, 4.671, 7.511], [-3.236, 1.865, 7.522], [-6.481, 1.865, 7.523], [-4.858, 2.811, 8.13], [-0.012, -0.0, 8.134], [-1.61, 2.802, 8.135], [-3.248, -0.011, 8.137], [-6.474, -0.011, 8.138], [-4.856, 2.81, 10.11], [-0.026, -0.007, 10.114], [-1.593, 2.793, 10.117], [-3.26, -0.023, 10.119], [-6.464, -0.023, 10.121], [-6.492, 1.871, 10.736], [-3.221, 1.868, 10.746], [-1.66, 4.659, 10.832], [-8.059, -0.954, 10.856], [-4.866, -0.954, 10.914], [-6.255, 0.516, 12.942], [-3.572, 0.508, 12.942], [-6.275, 3.349, 12.922], [-3.55, 3.336, 12.928], [-0.845, 3.304, 12.949], [-0.885, 0.503, 12.948], [-4.914, 1.913, 14.895], [-7.608, 1.906, 14.905], [-2.22, 1.902, 14.908], [-4.914, -0.897, 14.919], [-2.214, 4.705, 14.918], [-7.614, -0.902, 14.92], [-3.567, 0.5, 16.878], [-6.263, 0.502, 16.878], [-0.865, 3.299, 16.878], [-3.565, 3.298, 16.875], [-6.263, 3.299, 16.876], [-0.867, 0.493, 16.878], [-4.915, 1.897, 18.844], [-7.613, 1.899, 18.841], [-2.218, 4.702, 18.84], [-4.915, -0.908, 18.84], [-7.613, -0.908, 18.84], [-2.217, 1.896, 18.841], [-6.265, 3.299, 20.811], [-0.868, 0.495, 20.807], [-3.567, 0.487, 20.812], [-6.262, 0.494, 20.807], [-0.868, 3.301, 20.796], [-3.571, 3.294, 20.808]]}, "structure_relaxed_in_r2scan": {"lattice_angstrom": [[0.0, 5.61, 0.0], [-8.097, -2.805, 0.0], [-0.909, -2.35, 37.531]], "species": ["Pd", "Pd", "Pd", "Pd", "Pd", "Pd", "Pd", "Pd", "Pd", "Pd", "Pd", "Pd", "O", "O", "O", "O", "O", "Zn", "Zn", "Zn", "Zn", "Zn", "O", "O", "O", "O", "O", "Zn", "Zn", "Zn", "Zn", "Zn", "O", "O", "O", "O", "O", "Zn", "Zn", "Zn", "Zn", "Zn", "O", "O", "O", "O", "O", "Zn", "Zn", "Zn", "Zn", "Zn", "O", "O", "O", "O", "O", "Zn", "Zn", "Zn", "Zn", "Zn", "O", "O", "O", "O", "O", "Zn", "Zn", "Zn", "Zn", "Zn", "O", "O", "O", "O", "O", "Zn", "Zn", "Zn", "Zn", "Zn", "O", "O", "O", "O", "O", "Zn", "Zn", "Zn", "Zn", "Zn", "O", "O", "O", "O", "O", "Zn", "Zn", "Zn", "Zn", "Zn", "Pd", "Pd", "Pd", "Pd", "Pd", "Pd", "Pd", "Pd", "Pd", "Pd", "Pd", "Pd", "Pd", "Pd", "Pd", "Pd", "Pd", "Pd", "Pd", "Pd", "Pd", "Pd", "Pd", "Pd", "Pd", "Pd", "Pd", "Pd", "Pd", "Pd"], "cartesian_positions_angstrom": [[-6.697, 1.472, -14.765], [-1.321, 1.42, -14.753], [-1.309, 4.275, -14.761], [-6.7, -1.388, -14.752], [-4.001, -1.366, -14.731], [-4.01, 1.444, -14.737], [-8.055, 0.051, -12.853], [-5.383, 0.058, -12.756], [-2.629, 2.868, -12.745], [-2.668, 0.064, -12.726], [-5.348, 2.859, -12.726], [-8.055, -2.756, -12.728], [-6.449, -0.002, -10.755], [-1.646, 2.802, -10.739], [-3.209, -0.01, -10.665], [-4.882, 2.794, -10.658], [-8.093, 2.79, -10.639], [0.003, 1.879, -10.162], [-4.845, -0.946, -10.112], [-3.25, 1.856, -10.105], [-1.609, 4.637, -10.09], [-6.483, 1.827, -10.091], [-8.096, -0.927, -8.17], [-4.857, -0.934, -8.131], [-3.239, 1.87, -8.125], [-1.617, 4.67, -8.111], [-6.479, 1.864, -8.112], [-8.096, -2.792, -7.514], [-1.614, 2.797, -7.505], [-6.481, -0.008, -7.504], [-4.859, 2.805, -7.503], [-3.238, -0.001, -7.502], [-6.479, -0.002, -5.529], [-3.238, -0.0, -5.526], [-4.858, 2.805, -5.527], [0.001, 0.004, -5.535], [-1.617, 2.803, -5.529], [0.0, 1.869, -4.901], [-4.858, -0.935, -4.904], [-6.479, 1.87, -4.907], [-1.617, 4.675, -4.907], [-3.238, 1.87, -4.904], [0.0, 1.87, -2.929], [-4.858, -0.935, -2.929], [-6.478, 1.87, -2.929], [-1.619, 4.675, -2.929], [-3.239, 1.87, -2.929], [-6.478, 0.0, -2.296], [-3.239, 0.0, -2.296], [-4.858, 2.805, -2.296], [0.0, 0.0, -2.296], [-1.619, 2.805, -2.296], [-6.478, 0.0, -0.316], [-3.239, 0.0, -0.316], [-4.858, 2.805, -0.316], [0.0, 0.0, -0.316], [-1.619, 2.805, -0.316], [0.0, 1.87, 0.316], [-4.858, -0.935, 0.316], [-6.478, 1.87, 0.316], [-1.619, 4.675, 0.316], [-3.239, 1.87, 0.316], [0.0, 1.87, 2.296], [-4.858, -0.935, 2.296], [-6.478, 1.87, 2.296], [-1.619, 4.675, 2.296], [-3.239, 1.87, 2.296], [-6.478, 0.0, 2.929], [-3.239, 0.0, 2.929], [-4.858, 2.805, 2.929], [0.0, 0.0, 2.929], [-1.619, 2.805, 2.929], [-6.479, 0.001, 4.902], [-3.238, 0.001, 4.902], [-4.859, 2.8, 4.906], [0.0, -0.003, 4.905], [-1.621, 2.803, 4.904], [0.0, 1.868, 5.526], [-4.859, -0.935, 5.519], [-6.479, 1.868, 5.537], [-1.621, 4.673, 5.529], [-3.238, 1.868, 5.537], [-4.86, -0.935, 7.491], [-8.092, -0.938, 7.5], [-1.627, 4.671, 7.504], [-3.234, 1.865, 7.515], [-6.482, 1.864, 7.516], [-4.858, 2.812, 8.122], [-0.012, 0.001, 8.132], [-1.608, 2.803, 8.136], [-3.248, -0.01, 8.14], [-6.473, -0.012, 8.14], [-4.857, 2.807, 10.092], [-0.022, -0.011, 10.104], [-1.597, 2.79, 10.109], [-3.258, -0.024, 10.115], [-6.467, -0.024, 10.114], [-6.488, 1.871, 10.736], [-3.227, 1.868, 10.748], [-1.653, 4.659, 10.836], [-8.064, -0.955, 10.862], [-4.866, -0.959, 10.919], [-6.258, 0.505, 12.944], [-3.571, 0.503, 12.948], [-6.272, 3.343, 12.922], [-3.551, 3.337, 12.928], [-0.85, 3.308, 12.954], [-0.882, 0.505, 12.954], [-4.916, 1.913, 14.896], [-7.607, 1.909, 14.91], [-2.221, 1.905, 14.914], [-4.914, -0.896, 14.934], [-2.213, 4.708, 14.93], [-7.613, -0.898, 14.93], [-3.566, 0.502, 16.896], [-6.263, 0.505, 16.894], [-0.866, 3.303, 16.892], [-3.567, 3.297, 16.891], [-6.264, 3.3, 16.891], [-0.866, 0.499, 16.895], [-4.916, 1.899, 18.856], [-7.612, 1.901, 18.853], [-2.216, 4.702, 18.85], [-4.914, -0.907, 18.85], [-7.614, -0.904, 18.851], [-2.219, 1.898, 18.855], [-6.265, 3.299, 20.823], [-0.867, 0.494, 20.824], [-3.566, 0.493, 20.822], [-6.259, 0.498, 20.813], [-0.868, 3.304, 20.805], [-3.572, 3.298, 20.816]]}}, {"contact_face": "(110)", "contact_strains_percent": [3.6, 1.5], "area_angstrom2": 45.4, "formula": "O45Pd40Zn45", "electron_barrier_eV": 0.37, "hole_barrier_eV": 2.13, "interface_energy_J_per_m2": 1.46, "rough_electron_barrier_at_the_opposite_face_eV": 1.09, "k_mesh": [6, 4, 1], "largest_force_eV_per_angstrom": 0.033, "relaxation_settled": true, "thickest_mixed_layer_angstrom": 0.0, "contact_atoms": 40, "contact_atoms_over_3.6_angstrom_from_the_semiconductors": 25, "structure_from_the_learned_potential": {"lattice_angstrom": [[0.0, 5.61, 0.0], [-8.097, -2.805, 0.0], [-0.426, 1.744, 37.277]], "species": ["Pd", "Pd", "Pd", "Pd", "Pd", "Pd", "Pd", "Pd", "Pd", "Pd", "Pd", "Pd", "O", "O", "O", "O", "O", "Zn", "Zn", "Zn", "Zn", "Zn", "O", "O", "O", "O", "O", "Zn", "Zn", "Zn", "Zn", "Zn", "O", "O", "O", "O", "O", "Zn", "Zn", "Zn", "Zn", "Zn", "O", "O", "O", "O", "O", "Zn", "Zn", "Zn", "Zn", "Zn", "O", "O", "O", "O", "O", "Zn", "Zn", "Zn", "Zn", "Zn", "O", "O", "O", "O", "O", "Zn", "Zn", "Zn", "Zn", "Zn", "O", "O", "O", "O", "O", "Zn", "Zn", "Zn", "Zn", "Zn", "O", "O", "O", "O", "O", "Zn", "Zn", "Zn", "Zn", "Zn", "O", "O", "O", "O", "O", "Zn", "Zn", "Zn", "Zn", "Zn", "Pd", "Pd", "Pd", "Pd", "Pd", "Pd", "Pd", "Pd", "Pd", "Pd", "Pd", "Pd", "Pd", "Pd", "Pd", "Pd", "Pd", "Pd", "Pd", "Pd", "Pd", "Pd", "Pd", "Pd", "Pd", "Pd", "Pd", "Pd"], "cartesian_positions_angstrom": [[-0.387, 0.13, -15.24], [-4.444, 2.935, -15.237], [-4.448, 0.128, -15.22], [-0.383, 2.934, -15.22], [-2.419, 1.503, -13.902], [-2.41, 4.306, -13.904], [-6.464, -1.276, -13.858], [-6.465, 1.485, -13.85], [-0.354, 0.078, -12.645], [-4.481, 2.882, -12.644], [-4.318, 0.07, -12.576], [-0.508, 2.875, -12.57], [-1.538, 2.807, -10.697], [-3.317, 0.002, -10.692], [-4.835, 2.809, -10.614], [-0.018, 5.613, -10.612], [-6.484, -0.011, -10.726], [-6.474, 1.818, -10.178], [-3.164, 1.87, -10.163], [-1.69, 4.674, -10.165], [-8.021, -0.937, -10.029], [-4.938, -0.933, -10.04], [-3.223, 1.875, -8.164], [-1.636, 4.679, -8.165], [-6.478, 1.871, -8.157], [0.003, 1.871, -8.068], [-4.863, -0.933, -8.076], [-6.478, 0.023, -7.483], [-4.855, 2.786, -7.529], [-0.005, 5.588, -7.527], [-1.628, 2.82, -7.512], [-3.234, 0.014, -7.516], [-6.478, 0.005, -5.504], [-3.236, 0.005, -5.53], [-4.856, 2.802, -5.537], [-0.002, -0.004, -5.536], [-1.623, 2.81, -5.528], [-0.005, 1.866, -4.917], [-4.854, -0.939, -4.917], [-6.478, 1.878, -4.909], [-1.62, 4.677, -4.911], [-3.241, 1.872, -4.911], [0.0, 1.87, -2.929], [-4.858, -0.935, -2.929], [-6.478, 1.87, -2.929], [-1.619, 4.675, -2.929], [-3.239, 1.87, -2.929], [-6.478, 0.0, -2.296], [-3.239, 0.0, -2.296], [-4.858, 2.805, -2.296], [0.0, 0.0, -2.296], [-1.619, 2.805, -2.296], [-6.478, 0.0, -0.316], [-3.239, 0.0, -0.316], [-4.858, 2.805, -0.316], [0.0, 0.0, -0.316], [-1.619, 2.805, -0.316], [0.0, 1.87, 0.316], [-4.858, -0.935, 0.316], [-6.478, 1.87, 0.316], [-1.619, 4.675, 0.316], [-3.239, 1.87, 0.316], [0.0, 1.87, 2.296], [-4.858, -0.935, 2.296], [-6.478, 1.87, 2.296], [-1.619, 4.675, 2.296], [-3.239, 1.87, 2.296], [-6.478, 0.0, 2.929], [-3.239, 0.0, 2.929], [-4.858, 2.805, 2.929], [0.0, 0.0, 2.929], [-1.619, 2.805, 2.929], [-6.48, 0.005, 4.907], [-3.238, 0.005, 4.908], [-4.859, 2.799, 4.919], [0.003, -0.003, 4.914], [-1.623, 2.802, 4.914], [0.002, 1.869, 5.519], [-4.86, -0.932, 5.508], [-6.479, 1.866, 5.546], [-1.624, 4.674, 5.519], [-3.239, 1.866, 5.545], [-4.859, -0.924, 7.488], [-8.082, -0.935, 7.503], [-1.635, 4.675, 7.503], [-3.233, 1.861, 7.542], [-6.485, 1.86, 7.542], [-4.86, 2.831, 8.095], [-1.596, 2.811, 8.109], [-0.026, 0.006, 8.109], [-6.467, -0.024, 8.151], [-3.252, -0.024, 8.149], [-4.86, 2.855, 10.086], [-1.566, 2.801, 10.098], [-0.056, -0.003, 10.097], [-3.278, -0.044, 10.143], [-6.44, -0.044, 10.146], [-6.47, 1.879, 10.58], [-3.251, 1.878, 10.579], [-0.035, 1.832, 10.867], [-1.589, 4.637, 10.866], [-4.859, -0.987, 11.067], [-6.857, 0.436, 12.676], [-2.864, 0.435, 12.674], [-6.843, 3.265, 12.703], [-2.881, 3.265, 12.701], [-0.796, 4.662, 13.859], [-0.83, 1.857, 13.858], [-4.862, -0.95, 13.916], [-4.862, 1.859, 13.934], [-6.898, 0.479, 15.306], [-2.829, 0.477, 15.304], [-6.896, -2.328, 15.345], [-2.831, 3.284, 15.342], [-0.815, 4.692, 16.637], [-4.865, -0.914, 16.644], [-0.814, 1.887, 16.629], [-4.864, 1.887, 16.659], [-2.837, 0.489, 17.985], [-6.891, 0.489, 17.992], [-2.837, 3.294, 18.004], [-6.891, -2.316, 18.011], [-4.868, 1.89, 19.35], [-0.813, 4.696, 19.346], [-4.866, -0.912, 19.337], [-0.815, 1.892, 19.331], [-6.89, -2.32, 20.7], [-2.84, 0.486, 20.675], [-6.89, 0.483, 20.695], [-2.84, 3.291, 20.68]]}, "structure_relaxed_in_r2scan": {"lattice_angstrom": [[0.0, 5.61, 0.0], [-8.097, -2.805, 0.0], [-0.427, 1.735, 37.306]], "species": ["Pd", "Pd", "Pd", "Pd", "Pd", "Pd", "Pd", "Pd", "Pd", "Pd", "Pd", "Pd", "O", "O", "O", "O", "O", "Zn", "Zn", "Zn", "Zn", "Zn", "O", "O", "O", "O", "O", "Zn", "Zn", "Zn", "Zn", "Zn", "O", "O", "O", "O", "O", "Zn", "Zn", "Zn", "Zn", "Zn", "O", "O", "O", "O", "O", "Zn", "Zn", "Zn", "Zn", "Zn", "O", "O", "O", "O", "O", "Zn", "Zn", "Zn", "Zn", "Zn", "O", "O", "O", "O", "O", "Zn", "Zn", "Zn", "Zn", "Zn", "O", "O", "O", "O", "O", "Zn", "Zn", "Zn", "Zn", "Zn", "O", "O", "O", "O", "O", "Zn", "Zn", "Zn", "Zn", "Zn", "O", "O", "O", "O", "O", "Zn", "Zn", "Zn", "Zn", "Zn", "Pd", "Pd", "Pd", "Pd", "Pd", "Pd", "Pd", "Pd", "Pd", "Pd", "Pd", "Pd", "Pd", "Pd", "Pd", "Pd", "Pd", "Pd", "Pd", "Pd", "Pd", "Pd", "Pd", "Pd", "Pd", "Pd", "Pd", "Pd"], "cartesian_positions_angstrom": [[-0.396, 0.134, -15.247], [-4.438, 2.936, -15.246], [-4.449, 0.13, -15.223], [-0.386, 2.937, -15.222], [-2.419, 1.506, -13.91], [-2.412, 4.309, -13.917], [-6.466, -1.272, -13.866], [-6.464, 1.478, -13.868], [-0.331, 0.075, -12.674], [-4.502, 2.885, -12.674], [-4.306, 0.072, -12.59], [-0.526, 2.881, -12.586], [-1.532, 2.813, -10.719], [-3.319, 0.008, -10.717], [-4.824, 2.813, -10.634], [-0.028, 5.618, -10.633], [-6.478, -0.0, -10.706], [-6.474, 1.833, -10.172], [-3.161, 1.874, -10.159], [-1.69, 4.677, -10.16], [-8.02, -0.934, -10.033], [-4.934, -0.932, -10.039], [-3.22, 1.878, -8.165], [-1.636, 4.682, -8.165], [-6.476, 1.88, -8.153], [0.002, 1.874, -8.072], [-4.858, -0.93, -8.076], [-6.476, 0.027, -7.488], [-4.851, 2.79, -7.523], [-0.004, 5.593, -7.522], [-1.624, 2.824, -7.507], [-3.232, 0.018, -7.509], [-6.477, 0.007, -5.511], [-3.235, 0.007, -5.53], [-4.855, 2.803, -5.537], [-0.002, -0.003, -5.536], [-1.622, 2.812, -5.528], [-0.002, 1.869, -4.915], [-4.854, -0.936, -4.915], [-6.477, 1.879, -4.907], [-1.619, 4.679, -4.907], [-3.239, 1.874, -4.907], [0.0, 1.87, -2.929], [-4.858, -0.935, -2.929], [-6.478, 1.87, -2.929], [-1.619, 4.675, -2.929], [-3.239, 1.87, -2.929], [-6.478, 0.0, -2.296], [-3.239, 0.0, -2.296], [-4.858, 2.805, -2.296], [0.0, 0.0, -2.296], [-1.619, 2.805, -2.296], [-6.478, 0.0, -0.316], [-3.239, 0.0, -0.316], [-4.858, 2.805, -0.316], [0.0, 0.0, -0.316], [-1.619, 2.805, -0.316], [0.0, 1.87, 0.316], [-4.858, -0.935, 0.316], [-6.478, 1.87, 0.316], [-1.619, 4.675, 0.316], [-3.239, 1.87, 0.316], [0.0, 1.87, 2.296], [-4.858, -0.935, 2.296], [-6.478, 1.87, 2.296], [-1.619, 4.675, 2.296], [-3.239, 1.87, 2.296], [-6.478, 0.0, 2.929], [-3.239, 0.0, 2.929], [-4.858, 2.805, 2.929], [0.0, 0.0, 2.929], [-1.619, 2.805, 2.929], [-6.48, 0.004, 4.903], [-3.24, 0.004, 4.903], [-4.86, 2.797, 4.916], [0.001, -0.005, 4.911], [-1.624, 2.8, 4.91], [0.002, 1.869, 5.52], [-4.86, -0.932, 5.508], [-6.481, 1.864, 5.548], [-1.626, 4.674, 5.52], [-3.239, 1.865, 5.547], [-4.863, -0.926, 7.48], [-8.083, -0.938, 7.497], [-1.641, 4.672, 7.496], [-3.234, 1.858, 7.535], [-6.491, 1.858, 7.536], [-4.862, 2.828, 8.098], [-1.595, 2.809, 8.116], [-0.032, 0.004, 8.117], [-6.468, -0.027, 8.161], [-3.257, -0.027, 8.159], [-4.864, 2.841, 10.076], [-1.562, 2.794, 10.093], [-0.07, -0.012, 10.093], [-3.288, -0.047, 10.139], [-6.441, -0.047, 10.142], [-6.48, 1.876, 10.596], [-3.249, 1.875, 10.595], [-0.029, 1.829, 10.879], [-1.604, 4.634, 10.879], [-4.862, -0.996, 11.063], [-6.872, 0.452, 12.709], [-2.858, 0.452, 12.71], [-6.854, 3.27, 12.72], [-2.88, 3.27, 12.718], [-0.802, 4.663, 13.858], [-0.832, 1.86, 13.856], [-4.868, -0.945, 13.886], [-4.867, 1.861, 13.941], [-6.903, 0.474, 15.33], [-2.832, 0.473, 15.328], [-6.898, -2.329, 15.358], [-2.839, 3.283, 15.356], [-0.819, 4.692, 16.647], [-4.87, -0.913, 16.646], [-0.818, 1.885, 16.639], [-4.871, 1.885, 16.67], [-2.84, 0.491, 17.998], [-6.896, 0.489, 18.007], [-2.842, 3.297, 18.016], [-6.896, -2.31, 18.026], [-4.877, 1.894, 19.364], [-0.812, 4.698, 19.364], [-4.868, -0.91, 19.352], [-0.823, 1.896, 19.349], [-6.896, -2.325, 20.708], [-2.846, 0.484, 20.676], [-6.893, 0.483, 20.704], [-2.844, 3.288, 20.686]]}}], "notes_on_the_results": {"notes": ["at electron barriers under 0.37 eV the Fermi level is inside r²SCAN's own conduction band, whose electrons may hold the barrier up"]}, "run_times": ["structure search with the learned potential PET-MAD, 3 runs (78 to 132 atoms): 383 to 439 s each on 16 vCPUs (AMD EPYC, Intel Xeon).", "r²SCAN relaxation in our DFT code, 3 runs (78 to 132 atoms): 121 to 317 s each on 16 vCPUs (AMD EPYC, Intel Xeon).", "r²SCAN single point in our DFT code (78 atoms): 270 s on 16 vCPUs (AMD EPYC).", "r²SCAN single point in our DFT code, 2 runs (130 to 132 atoms): 234 to 285 s each on 16 vCPUs (AMD EPYC)."]}